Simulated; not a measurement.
{"formula": "AuCN", "space_group": "P6mm", "property": "orbital make-up of the electronic states", "method": {"name": "r²SCAN+rVV10, with Löwdin's projections of the states", "program": "our DFT code", "known_error": "In our tests on 61 crystals, our DFT code and VASP agreed within 0.05 eV on a centre and 1 point on a share nine times in ten, but another choice of orbitals often changes a share by 10 to 60% of itself, and typically moves a centre by 0.1 eV, or by 0.3 for an early metal's d and 0.7 for a metal's p."}, "notes": ["Our DFT code projects the states on free atoms' orbitals, made orthogonal by Löwdin's method, and our own script averages over energy, so counts and shares are approximate.", "A shell's centre is the mean energy of the middle 80% of its filled states, over all its element's atoms, and its marks are the means around their 10% and 90% points. Its count includes its share of the bonds, so a formally empty shell has one too.", "What a shell has below the lowest energy that is counted, as in the 2s bands of N, O and F, is left out, so its count can be short.", "Energies are from the valence-band top, and states are counted down to −12 eV. A shell may have gaps between its marks, so its centre is a mean and needn't be a level. Weight in a distant band can pull a mark far out, and the centre too.", "The shares of the highest filled and the lowest empty state are means over any states that are degenerate with them. Those within 0.3 eV can differ, since a flatter band nearby can outweigh that state.", "The rest of the states lies in shells that aren't named, such as most elements' outer s, or in no orbital, as between the atoms. Most metals' empty p shells aren't projected on, so their neighbours' counts and shares take in part of that weight.", "These states are calculated without spin–orbit coupling, which would split Au 5d.", "The remaining notes are on the crystal's structure and ground state.", "With spin–orbit coupling a gap in r²SCAN+rVV10 is usually too narrow, so it needn't be nearer the real one than the gap without."], "caution": "The crystal's structure or ground state is in some doubt; see the notes after the results.", "structure": {"cell": {"a": 3.325, "c": 5.073}, "sites": [["Au", "1a", 0, 0, 0], ["C", "1a", 0, 0, 0.3804], ["N", "1a", 0, 0, 0.6082]], "relaxed_in": "r²SCAN+rVV10", "starting_structure": "a calculated one from the Materials Project"}, "values": {"filled_shells": {"Au 5d": {"electrons_per_atom": 9.4, "centre_eV": -3.16, "lower_mark_eV": -6.0, "upper_mark_eV": -1.5}, "C 2p": {"electrons_per_atom": 2.5, "centre_eV": -4.62, "lower_mark_eV": -7.7, "upper_mark_eV": -2.1}, "N 2p": {"electrons_per_atom": 3.8, "centre_eV": -4.77, "lower_mark_eV": -9.1, "upper_mark_eV": -1.9}}, "shares_within_0.3_eV_of_the_valence_band_top_percent": {"Au 5d": 53, "C 2p": 6, "N 2p": 4, "the rest": 37}, "shares_within_0.3_eV_of_the_conduction_band_bottom_percent": {"C 2p": 37, "N 2p": 22, "Au 5d": 4, "the rest": 37}, "shares_of_the_highest_filled_state_percent": {"Au 5d": 54, "C 2p": 5, "N 2p": 4, "the rest": 36}, "shares_of_the_lowest_empty_state_percent": {"C 2p": 39, "N 2p": 23, "Au 5d": 1, "the rest": 37}}, "ground_state": {"method": "r²SCAN+rVV10", "program": "our DFT code", "energy_above_hull_meV_per_atom": 396, "magnetic_order": "none"}, "notes_on_the_results": {"notes": ["The remaining notes are on the crystal's structure and ground state.", "At its size, the gap in r²SCAN+rVV10 is typically 20 to 40% too narrow, by our tests, and can be under half the real one."]}, "run_times": {"this_property": ["Our DFT code, r²SCAN+rVV10 single point with density of states (3 atoms, 405 k-points, 3,971-point k-mesh for the density of states): 10 s on 4 vCPUs (AMD EPYC)."]}}